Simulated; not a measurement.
{"formula": "ScRh", "space_group": "Pm-3m", "property": "relaxed structure and ground state", "method": {"name": "BEEF-vdW", "program": "VASP 6.6.1", "in_general": "The crystal is relaxed with density functional theory in VASP, a plane-wave PAW code, using BEEF-vdW, a nonlocal van der Waals functional that was trained on molecules, solids and surfaces, with spin. DFT starts from a learned potential's guess (PET-MAD or PET-OMat) where that lies near the starting structure, and from the starting structure too where the guess goes far. A few collinear magnetic orders are tried wherever a moment survives, and the relaxation keeps the starting symmetry unless such an order lowers it. All this is at 0 K, for perfectly ordered crystals, without zero-point energy, spin–orbit coupling or a Hubbard U. VASP gives the energies, forces and stresses, and our own optimiser moves the atoms and the cell, with the stress corrected for the finite cutoff."}, "values": {"volume_Å3_per_atom": 16.98, "density_g_per_cm3": 7.23, "formation_energy_eV_per_atom": -1.032, "band_gap_eV": 0.0, "magnetic_order": "none"}, "structure": {"cell": {"a": 3.238}, "sites": [["Sc", "1a", 0, 0, 0], ["Rh", "1b", 0.5, 0.5, 0.5]], "relaxed_in": "BEEF-vdW", "starting_structure": "a measured one from the Crystallography Open Database", "before_relaxation": {"space_group": "Pm-3m", "cell": {"a": 3.204}, "sites": [["Sc", "1a", 0, 0, 0], ["Rh", "1b", 0.5, 0.5, 0.5]]}}, "measured": ["Measured at an unlisted temperature: a = 3.204 Å (Dwight et al., Acta Crystallographica 18, 835, 1965; COD 2310892). The relaxed volume is 3.2% larger."], "notes_on_the_results": {"notes": ["Relaxed ScRh: space group Pm-3m, 2 atoms in the primitive cell, 16.98 Å³ per atom, 7.23 g/cm³", "Neighbours: Sc has 8 Rh at 2.80 Å and 6 Sc at 3.24 Å. Rh has 8 Sc at 2.80 Å and 6 Rh at 3.24 Å.", "Formation energy: −1.032 eV per atom, from hcp Sc (space group P6_3/mmc, ferromagnetic in BEEF-vdW, unlike the real metal) and fcc Rh (space group Fm-3m).", "Magnetism: no moments. No lower state came from starting with parallel spins.", "Band gap (BEEF-vdW): none, so it is a metal. The density of states at the Fermi level, averaged over about 0.1 eV, is 0.34 per eV per atom."]}, "run_times": {"this_calculation": ["VASP, BEEF-vdW single point, 3 runs (2 atoms, light settings): from 14 s (1,372 k-points) to 21 s (1,372 k-points, spin-polarised) on 16 vCPUs, summing to 51 s.", "The learned potential PET-OMat, finite-difference Hessian to precondition DFT's relaxation, 2 runs (2 atoms): 7 to 9 s each on 4 vCPUs (AMD EPYC).", "VASP, BEEF-vdW relaxation, 2 runs (2 atoms, 3 steps): 66 s (1,372 k-points) and 74 s (3,456 k-points) on 16 vCPUs (AMD EPYC).", "VASP, BEEF-vdW single point with band energies (2 atoms, 1,372 k-points, bands at 140 k-points): 29 s on 16 vCPUs (Intel Xeon).", "Together these used 60 vCPU-minutes."]}}